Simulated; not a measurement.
{"property": "XPS core-level shifts at a defect", "host": "zinc-blende InP", "formula": "InP", "space_group": "F-43m", "defect": "a vacancy of In next to a vacancy of P", "symbol": "v_In–v_P(-2)", "charge": -2, "series": ["Core-level shifts of the host's atoms around native defects in zinc-blende InP"], "method": "Every value is calculated by DFT, and not measured, in the plane-wave PAW program VASP 6.6.1. The cell has 216 sites, on a lattice from r²SCAN in our DFT code, with one mean-value k-point, a cutoff of 320 eV and the PAW files In and P_GW. The In that gets a hole has In_d instead, whose d shell is in the valence, both with the hole and without, but not in the relaxation or the table of atoms. The start is the lowest state of this charge in an earlier search of many sites, shapes and spins, in r²SCAN and HSE06. Its relaxation is in the meta-GGA r²SCAN, as a closed shell. That state's bonds, charges and core levels are used to choose at most three atoms, within 5.5 Å of the defect. On that structure, r²SCAN, the screened hybrid HSE06 and the GGA PBEsol give each one's binding energy as the difference of two total energies (ΔSCF), without and with a whole core hole. Its electron leaves the cell, the valence electrons relax, and the atoms and the other core electrons are held. The hole has no spin, and there is no spin–orbit coupling. Such an energy holds a constant of the PAW file, so only its shift is given, from a reference in the same supercell. Our own code aligns each cell with the perfect one by its far atoms' core levels, and takes out the potential of a charged defect's images, as Kumagai and Oba's point charges (Phys. Rev. B 89, 195205) in the crystal's calculated static permittivity. Bader charges are from critic2, with the smooth valence density summed in the whole density's basins, so they can differ from all-electron ones. The warm-ups start from neutral atoms' density, which in a charged cell draws a harmless warning from VASP's mixer (BRMIX).", "definitions": "A positive shift is to a higher binding energy. It's that between two peaks of one sample, with one Fermi level, in the limit of few defects. A defect that moves the Fermi level also moves all the peaks together, which isn't counted. A charged defect's own potential is counted, with no screening by free carriers or by a nearby defect of the other sign. The initial-state part is from the Kohn–Sham core level in the ground state, and the screening part is the rest, which is negative where the electrons screen the hole better than at the reference. The final state is the one that an SCF with a closed shell reached, and there are no satellites, widths or intensities. Few atoms lie beside a dilute defect, so a shift doesn't show that its peak could be seen. A small v is a vacancy.", "lab_check": "This method missed its lab check, whose mark was a mean miss of 25%. On 36 shifts of a host's atom with one or two known bonds changed, r²SCAN's mean miss was 0.63 eV, or 56% of the measured shifts' mean size (59% in HSE06 and 52% in PBEsol). Of the 34 that were measured at 0.3 eV or more, it gave 33 the right sign and 1 almost no shift, but it gave the smaller shift of Si–H in silicon the wrong sign. All are lines of O, C, Si, Ge or As, so no metal's line was checked, and none was measured at a lone defect in a bulk crystal. They are of the same bond at a surface, at an interface or in a film, where its strain, screening and charge differ. Our shift was too large in 13 of the 14 where our defect was charged (mostly O–H), and too small in 15 of the 22 where it was neutral. On 6 shifts between two forms of a guest, mostly in heavily doped or implanted samples, r²SCAN's mean miss was 2.55 eV (89%), with every sign right. Most of that miss is from two shifts in SiO₂ between forms of opposite charge, which it made about 2.5 times too large.", "known_error": "In our tests in r²SCAN, a cell about twice as large moved 35 shifts at 16 charged defects by a mean 0.02 eV (1.5% of their mean size) and at most 0.08, and 12 shifts at 6 neutral ones by a mean 0.04 eV (6%) and at most 0.15, at a deep defect in silicon. A cutoff of 600 eV with harder PAW files for the light elements moved 20 shifts by a mean 0.01 eV (0.7%). Like atoms' core levels in the perfect cells differ by up to 0.04 eV, and mostly by under 0.01, so a shift of under 0.1 eV means little. Searching 61 defects again, with three times the random moves, found a lower state at 7 of their 183 stable charges (4%).", "notes": ["With one k-point, atoms that should be alike beside a deep defect in silicon can differ in their places and shifts, and the most shifted of them is the one given. This host's narrow gap probably gives it the same error.", "In our tests on a few gas molecules, the frozen core of this PAW file for P made P 2p shifts about 8% larger than all-electron ΔSCF's in PySCF."], "lines": [{"line": "In 3d", "atom": "In2", "which": "the In whose bonds the defect changes most, or one of several such, which is on or near a site of its own, 2.1 Å from the nearest part of the defect", "neighbours_in_r²SCAN": "3 P at 2.61 to 2.67 Å and 1 In at 3.15 Å", "Bader_charge_in_r²SCAN_e": 0.59, "against": "the line of In in the perfect crystal", "shift_eV": {"r²SCAN": -0.45, "HSE06": -0.42, "PBEsol": -0.45}, "agreement_between_methods": "The three methods agree on the sign. They span 0.03 eV, or 7% of their mean size.", "parts_in_r²SCAN_eV": {"initial_state": -0.29, "screening": -0.16}, "alignment_and_images_included_in_r²SCAN_eV": -0.43, "reference_sites_in_r²SCAN": [{"neighbours": "4 P at 2.56 Å", "Bader_charge_e": 0.82}]}, {"line": "P 2p", "atom": "P5", "which": "the P whose bonds the defect changes most, or one of several such, which is on or near a site of its own, 2.2 Å from the nearest part of the defect", "neighbours_in_r²SCAN": "3 In at 2.52 to 2.53 Å", "Bader_charge_in_r²SCAN_e": -0.7, "against": "the line of P in the perfect crystal", "shift_eV": {"r²SCAN": -1.08, "HSE06": -1.11, "PBEsol": -0.99}, "agreement_between_methods": "The three methods agree on the sign. They span 0.12 eV, or 11% of their mean size.", "parts_in_r²SCAN_eV": {"initial_state": -1.06, "screening": -0.02}, "alignment_and_images_included_in_r²SCAN_eV": -0.43, "reference_sites_in_r²SCAN": [{"neighbours": "4 In at 2.56 Å", "Bader_charge_e": -0.82}]}, {"line": "In 3d", "atom": "In16", "which": "of the In at and around the defect, the one with the largest initial-state shift, which is on or near a site of its own, 4.0 Å from the nearest part of the defect", "neighbours_in_r²SCAN": "4 P at 2.52 to 2.59 Å", "Bader_charge_in_r²SCAN_e": 0.79, "against": "the line of In in the perfect crystal", "shift_eV": {"r²SCAN": -0.72, "HSE06": -0.74, "PBEsol": -0.67}, "agreement_between_methods": "The three methods agree on the sign. They span 0.07 eV, or 10% of their mean size.", "parts_in_r²SCAN_eV": {"initial_state": -0.7, "screening": -0.02}, "alignment_and_images_included_in_r²SCAN_eV": -0.42, "reference_sites_in_r²SCAN": [{"neighbours": "4 P at 2.56 Å", "Bader_charge_e": 0.82}]}], "structure_in_r²SCAN": {"shape": "A 4-fold site of P is empty. A 4-fold site of In is empty. The two empty sites are 2.56 Å apart. Of the host's other atoms, these have drawn together: In–In from 4.18 to 3.15 Å.", "largest_force_eV_per_Å": 0.03, "triplet_above_the_closed_shell_at_this_structure_and_k_point_eV": 1.39, "primitive_cell_Å": ["2.9534 -2.9534 0.0000", "-2.9534 0.0000 -2.9533", "2.9534 2.9534 0.0000"], "supercell_matrix": [[-3, -6, -3], [-3, 0, 3], [-3, 0, -3]], "nearest_image_Å": 17.7}, "run_times": ["r²SCAN relaxation in VASP, with core levels and a triplet's single point (214 atoms): 2,523 s on 16 vCPUs (Intel Xeon).", "r²SCAN relaxation of the perfect cell in VASP, with core levels (216 atoms): 286 s on 16 vCPUs (Intel Xeon).", "r²SCAN single point in VASP, and its Bader charges in critic2, 2 runs (214 to 216 atoms): 446 to 548 s each on 16 vCPUs (AMD EPYC).", "r²SCAN single points without a core hole and with each, in VASP, from a semilocal warm-up, 5 runs (214 to 216 atoms): 678 to 1,542 s each on 16 vCPUs (AMD EPYC).", "HSE06 single point without a core hole, in VASP, from a semilocal warm-up, 5 runs (214 to 216 atoms): 2,025 to 2,700 s each on 16 vCPUs (AMD EPYC, Intel Xeon).", "HSE06 single point with a core hole, in VASP, from a semilocal warm-up, 5 runs (214 to 216 atoms): 1,651 to 2,738 s each on 16 vCPUs (AMD EPYC).", "PBEsol single points without a core hole and with each, in VASP, from a semilocal warm-up, 5 runs (214 to 216 atoms): 291 to 674 s each on 16 vCPUs (AMD EPYC).", "PBEsol single point without a core hole, in VASP, from a semilocal warm-up (216 atoms): 126 s on 16 vCPUs (Intel Xeon)."]}